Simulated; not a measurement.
{"material": "amorphous Hf₃₉Zr₃₆La₂₅ oxynitride with 6% N", "nominal_atomic_percent": {"Hf": 13.83, "La": 8.86, "N": 3.87, "O": 60.67, "Zr": 12.76}, "how_its_cells_were_made": "The learned potential PET-MAD-S 1.6 cooled 6 melts of about 102 atoms (starting temperature 4300 to 4500 K) at 95 to 290 K/ps, with its pressure corrected to DFT's, to 45% of their starting temperature, and then to 300 K in a few ps. VASP, in r²SCAN+rVV10 without spin, then relaxed each glass's atoms and volume at 0 K. Springs kept the hot anions from pairing. So fast a quench leaves more disorder than a real glass has, and the composition may really crystallise or unmix.", "cell": "Number 3 of 6. One cell's values scatter about the glass's.", "atoms_in_the_cell": {"Hf": 14, "La": 8, "N": 4, "O": 60, "Zr": 13}, "structure": {"method": "A learned potential's quench, last relaxed in r²SCAN+rVV10 by our DFT code.", "cubic_cell_side_angstrom": 11.154, "positions_angstrom": {"Hf": [[10.01, 9.81, 2.75], [1.91, 2.84, 9.02], [6.99, 1.77, 8.03], [0.63, 3.44, 4.26], [3.31, 9.71, 6.73], [1.41, 8.67, 0.73], [5.02, 7.13, 5.81], [8.86, 8.67, 10.49], [6.54, 9.78, 8.33], [5.15, 4.84, 8.09], [6.37, 1.48, 0.12], [7.78, 4.98, 10.83], [8.02, 6.79, 8.05], [3.76, 10.97, 9.82]], "La": [[3.25, 2.82, 1.34], [1.41, 6.14, 6.48], [6.3, 4.4, 2.64], [7.33, 0.35, 4.37], [8.77, 4.43, 5.33], [3.59, 2.48, 5.84], [10.88, 5.86, 2.4], [7.09, 7.82, 2.77]], "N": [[6.71, 6.3, 0.75], [0.07, 0.9, 9.25], [11.11, 3.53, 8.55], [1.93, 10.14, 10.44]], "O": [[8.74, 8.91, 1.34], [7.01, 5.1, 9.0], [9.66, 5.77, 7.53], [0.81, 6.66, 0.33], [8.95, 2.0, 7.78], [6.98, 7.97, 9.44], [7.84, 8.54, 6.97], [9.03, 6.59, 10.05], [5.18, 8.89, 6.84], [5.97, 3.14, 7.06], [5.08, 6.49, 3.91], [6.58, 6.1, 6.72], [5.39, 3.09, 0.49], [7.61, 2.5, 9.92], [1.78, 9.04, 7.75], [1.88, 4.0, 10.73], [0.43, 10.48, 1.58], [1.49, 6.03, 8.89], [2.27, 4.33, 5.23], [3.06, 7.85, 5.61], [9.79, 4.29, 10.73], [9.38, 0.51, 3.2], [2.71, 10.35, 4.99], [7.65, 2.74, 3.91], [10.8, 9.06, 10.66], [3.22, 7.77, 0.18], [4.32, 3.59, 3.67], [5.59, 8.81, 1.19], [0.11, 7.95, 5.6], [4.01, 5.74, 6.74], [5.88, 0.62, 9.31], [1.71, 2.01, 7.15], [4.87, 9.3, 9.52], [6.94, 0.14, 6.86], [4.44, 5.97, 9.67], [0.3, 10.22, 4.17], [8.12, 10.26, 9.58], [7.86, 3.58, 1.17], [8.77, 9.26, 4.33], [2.65, 9.41, 2.45], [1.78, 6.67, 3.69], [1.57, 4.28, 2.64], [5.84, 9.86, 3.68], [1.66, 1.76, 4.58], [8.15, 5.82, 3.56], [10.61, 10.71, 6.92], [1.31, 1.65, 1.81], [4.71, 0.25, 0.47], [2.62, 1.53, 10.4], [10.31, 2.6, 5.47], [0.14, 8.18, 2.53], [3.72, 0.8, 2.93], [3.62, 3.54, 8.26], [9.98, 1.54, 0.46], [10.22, 3.57, 2.91], [10.91, 5.19, 4.89], [3.67, 5.31, 1.42], [3.68, 0.18, 7.82], [10.01, 8.46, 8.28], [7.13, 0.93, 1.83]], "Zr": [[8.98, 2.22, 2.18], [1.75, 0.3, 3.27], [9.72, 2.4, 9.76], [10.91, 1.59, 7.07], [5.33, 7.56, 10.81], [9.74, 9.05, 6.23], [0.34, 9.86, 8.83], [3.22, 5.33, 3.39], [2.61, 5.88, 10.73], [0.79, 0.66, 0.09], [4.56, 10.25, 2.22], [10.76, 5.42, 9.31], [1.58, 8.58, 4.24]]}}, "density": {"method": "The volume that VASP's r²SCAN+rVV10 gave after the learned potential's quench.", "known_error": "It was 4% from the measured density (root mean square) in 45 oxide glasses and dense films.", "g_per_cm3": 6.95}, "thermal_conductivity": {"method": "Calculated by the harmonic theory of Allen and Feldman, in r²SCAN+rVV10 without spin, by our plane-wave PAW DFT code. That relaxed the cell's atoms again at its volume, to 0.003 eV/Å, and found its force constants by perturbation theory, at 500 eV and Γ. They were interpolated to 4×4×4 wavevectors, with the long-ranged forces of the Born charges. A mode's diffusivity sums its couplings to the others by the heat flux, and we gave that sum's delta function a Gaussian's standard deviation of 1 meV, which is four spacings of the lower half of the modes. The modes have Bose–Einstein statistics, and the structure is frozen at every temperature. Anharmonicity, the long free paths of sound waves, any electrons' heat and a film's interfaces are left out.", "known_error": "It usually reads low, and it failed its check on films. For about 55 bulk oxide glasses at room temperature, it gave a median 0.8 of the measured value, and 0.65 to 1.1 for eight in ten. About a quarter of those were measured as diffusivities, which we multiplied by our own heat capacities. For 19 oxide and nitride films the median was 0.8 too, but that range was 0.5 to 1.6, and it predicted the changes between one laboratory's films no better than assuming none. In–Zn and In–Ga–Zn oxides read 0.45 to 0.75, and no oxide of Hf or Zr could be checked. Other temperatures are nearly unchecked, and the cold values can be much lower still, as Si₃N₄'s was at 100 K.", "at_300_k_w_per_m_k": 0.749, "along_x_y_and_z_at_300_k_w_per_m_k": [0.757, 0.754, 0.737], "by_temperature_w_per_m_k": {"100 K": 0.391, "150 K": 0.529, "200 K": 0.629, "250 K": 0.699, "300 K": 0.749, "400 K": 0.81, "500 K": 0.844, "600 K": 0.864}}, "dielectric_response": {"method": "Perturbation theory in r²SCAN+rVV10 by our DFT code, on a shifted 2×2×2 mesh, with the ions' part from the harmonic modes at Γ. One soft mode can dominate that part in a cell.", "known_error": "These weren't themselves checked against measurements. In 356 oxide cells both constants were a median 2% above those of a method in VASP, whose static constant erred by about 25% against measured oxides. That one was 1.6 to 1.8 times too high for five of nine films with much La or Zr, and only 0.4 to 0.6 of the four highest measured constants, those of Nb₂O₅, SrTa₂O₆, LaLuO₃ and a bismuth borate.", "electronic_dielectric_constant": 4.46, "static_dielectric_constant": 22.0, "mean_born_charges_e": {"Hf": 4.79, "La": 4.22, "N": -3.09, "O": -2.55, "Zr": 4.94}}, "notes_on_the_results": {"remarks": ["1 of the 6 melts showed Bragg peaks at first, and ended amorphous only when cooled again, faster."]}, "run_times": ["r²SCAN+rVV10 relaxation, perturbation theory with a field and Allen–Feldman sums in our DFT code (99 atoms): 754 s on 16 vCPUs (AMD EPYC)."]}